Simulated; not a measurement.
{"formula": "Rb2AgPa2Se6", "space_group": "C2/m", "property": "effective masses", "method": {"name": "r²SCAN+rVV10 without spin–orbit coupling or phonons, as the bare bands' conductivity masses, averaged over each edge's carriers at 300 K", "program": "The DFT code and BoltzTraP2 26.3.1"}, "notes": ["A carrier's mass is the harmonic mean over directions.", "The distance to the next band is the least at one k-point, among the states within 0.1 eV of the edge.", "A density-of-states mass is that of one band with both spins which would hold as many carriers.", "The moments are held in their order, which a real crystal may have lost at 300 K. Another order, even of nearly the same energy, can halve or double a heavy mass.", "Values are capped at 50 mₑ. A heavier mass is only rough, and the interpolation's noise can make it far too light.", "In reality an actinide's 5f bands are much changed by spin–orbit coupling and by correlation, which are left out, so the figures for any edge that is made of them are only a rough guide.", "Coordinates of k are in the reciprocal axes of the conventional cell.", "The remaining notes are on the crystal's structure and ground state.", "Few compounds of Pa have been made, so a missing competing phase is likelier than usual.", "A partly filled 5f shell has several states in r²SCAN, and a calculation can end in one that is up to 0.1 eV per atom above the lowest, with another gap and another ranking of the magnetic orders.", "r²SCAN puts the filled 5f levels of protactinium too high and the empty ones too low, so the real gap may be much wider than r²SCAN's.", "The ground state's two gaps alone don't show whether spin–orbit coupling has inverted the bands.", "With spin–orbit coupling a gap in r²SCAN+rVV10 is usually too narrow, unless the bands are inverted, so it needn't be nearer the real one than the gap without.", "r²SCAN+rVV10 can choose the wrong magnetic order, or give one to a crystal that really has none."], "caution": "Some of these results are doubtful; see the notes after them.", "structure": {"cell": {"a": 7.16, "b": 12.307, "c": 8.346, "beta": 104.78}, "sites": [["Rb", "4g", 0, 0.1595, 0], ["Ag", "2c", 0, 0, 0.5], ["Pa", "4h", 0, 0.3375, 0.5], ["Se", "4i", 0.2886, 0, 0.2977], ["Se", "8j", 0.2347, 0.1756, 0.6946]], "relaxed_in": "r²SCAN+rVV10", "starting_structure": "a calculated one from the Alexandria database"}, "values": {"electron_mass_mₑ": 8.1, "electron_masses_by_direction_mₑ": {"along b": 5.2, "along a": 5.6, "normal to the ab plane": "over 50"}, "electron_density_of_states_mass_mₑ": 10, "effective_density_of_conduction_states_at_300_K_per_cm3": 8.4e+20, "conduction_bottom_at": "near k = (0.17, 0.22, −0.43)", "distance_to_the_next_conduction_band_of_its_spin_eV": 0.0, "distance_to_the_conduction_bottom_of_the_other_spin_eV": 0.27, "hole_mass_mₑ": "over 50", "hole_masses_by_direction_mₑ": {"along b": "over 50", "along a": "over 50", "normal to the ab plane": "over 50"}, "hole_density_of_states_mass_mₑ": 12, "effective_density_of_valence_states_at_300_K_per_cm3": 1.1e+21, "valence_top_at": "zone-boundary point k = (0, 1, 0.5)", "distance_to_the_next_valence_band_of_its_spin_eV": 1.21, "distance_to_the_valence_top_of_the_other_spin_eV": 1.19}, "ground_state": {"method": "r²SCAN+rVV10", "program": "dft", "energy_above_hull_meV_per_atom": 66, "magnetic_order": "ferromagnetic", "kind_of_order_is_decided_in_this_method": false}, "notes_on_the_results": {"notes": ["Electrons, whose edge lies at a point near k = (0.17, 0.22, −0.43): 5.25 mₑ along b, 5.59 along a and 350 normal to the ab plane, with a harmonic mean of 8.06. Their density-of-states mass, that of one band with both spins which would hold as many carriers as all their valleys do, is 10.3 mₑ. At the edge's own wavevector, the next band of its spin lies 0.07 eV higher. Among the states within 0.1 eV of the edge, that vertical distance falls to zero. The other spin's edge lies about 0.27 eV higher.", "Holes, whose edge lies at the zone-boundary point k = (0, 1, 0.5): 61 mₑ along b, 72 along a and 7000 normal to the ab plane, with a harmonic mean of 99. Their density-of-states mass, that of one band with both spins which would hold as many carriers as all their valleys do, is 12.5 mₑ. At the edge's own wavevector, the next band of its spin lies 1.29 eV lower. Among the states within 0.1 eV of the edge, that vertical distance falls to about 1.21 eV. The other spin's edge lies about 1.19 eV lower.", "HSE06 puts the conduction bottom near k = (0, 0.67, 0), so the electrons' masses may differ from these.", "The gap of these bands, 0.45 eV, is well under HSE06's, 1.07, so their edges may be other states than the real ones, or have other shapes.", "The remaining notes are on the crystal's structure and ground state.", "The ground state's moments on protactinium are the spins alone, without the orbital moments that spin–orbit coupling brings. The real moments on protactinium, and their order, may be quite different, or they may vanish.", "The magnetic order is undecided, since the lowest states are too close to rank with confidence."], "on_the_method": {"known_error": "We have no test on magnets or on bands as narrow as its electrons' and holes', whose masses depend strongly on the functional, and whose real carriers often hop as small polarons."}}, "run_times": {"this_property": ["r²SCAN+rVV10 single point with band energies, 6 runs (11 atoms, 108 k-points, spin-polarised): from 25 s (bands at 2 k-points) to 94 s (bands at 320 k-points) on 16 vCPUs (Intel Xeon), summing to 5.2 min.", "BoltzTraP2, band interpolation and Boltzmann transport (11 atoms, 13 bands, 480 irreducible k-points): 7 s on 4 vCPUs (Intel Xeon).", "Together these used 83 vCPU-minutes."]}}